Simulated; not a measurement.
{"formula": "C14H8Br2S2", "space_group": "C2/c", "property": "Bader charges", "method": {"name": "r²SCAN+rVV10, with Bader's analysis of the density", "program": "our DFT code", "known_error": "In our tests on over 100 crystals, our DFT code's and VASP's mean charges of an element differed by 0.01 e in the median, and by about 0.3 e at most, in perchlorates, where our DFT code's match a calculation with all the electrons."}, "notes": ["Sites are numbered by element in the order of the structure's list, and are given only where an element's atoms differ by 0.05 e or more.", "A Bader charge is not an oxidation state: in a salt it's usually smaller, and in an alloy it also counts how the atoms share the space.", "Our own script averages the atoms' charges, and gives any maximum of the density on a bond between two like atoms of a non-metal or metalloid to those atoms.", "The remaining notes are on the crystal's structure and ground state.", "In a crystal of molecules, the gap in r²SCAN+rVV10 was typically 35 to 45% narrower than by G₀W₀ in our tests."], "values": {"mean_charges_e": {"C": -0.05, "H": 0.08, "S": 0.1, "Br": -0.08}, "charges_of_unlike_sites_e": {"C1": -0.05, "C2": -0.2, "C3": 0.04, "C4": 0.01, "C5": -0.11, "C6": -0.03, "C7": 0.01}, "mean_basin_volumes_Å3": {"C": 10.0, "H": 6.1, "S": 23.3, "Br": 36.6}}, "structure": {"cell": {"a": 21.833, "b": 4.06, "c": 14.368, "beta": 103.54}, "sites": [["C", "8f", 0.0321, 0.1118, 0.2873], ["C", "8f", 0.0585, 0.1829, 0.6537], ["C", "8f", 0.0802, 0.0679, 0.7475], ["C", "8f", 0.0974, 0.3574, 0.6072], ["C", "8f", 0.1425, 0.1294, 0.7932], ["C", "8f", 0.1594, 0.416, 0.6555], ["C", "8f", 0.1824, 0.3039, 0.7487], ["H", "8f", 0.0477, 0.3625, 0.3077], ["H", "8f", 0.0797, 0.4471, 0.5349], ["H", "8f", 0.19, 0.4473, 0.12], ["H", "8f", 0.2304, 0.3557, 0.7865], ["S", "8f", 0.0197, 0.0798, 0.8985], ["Br", "8f", 0.1748, 0.0305, 0.4197]], "relaxed_in": "r²SCAN+rVV10", "starting_structure": "a measured one from the Crystallography Open Database"}, "ground_state": {"method": "r²SCAN+rVV10", "program": "our DFT code", "energy_above_hull_meV_per_atom": 179, "magnetic_order": "none"}, "run_times": {"this_property": ["Our DFT code, r²SCAN+rVV10 single point with Bader charges (52 atoms, 81 k-points): 29 s on 16 vCPUs (AMD EPYC)."]}}